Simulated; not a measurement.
{"series": "Scattering at the faces of Rh (fcc), with a thin quenched layer of Si3N4", "what_changes": "the face", "about": "These values are gathered from the members' own records, and the series may have further members that aren't given here. A pair of members is compared in the methods that have both. The methods disagree on it if two put it in opposite orders, each by more than any stated margin, and it's otherwise too close to tell if one is within that margin. Signs are counted likewise. A percentage is null where the mean size is within the margin. Agreement between methods doesn't show that they're right.", "quantities": [{"quantity": "drift_lost", "methods_and_checks": ["Plane-wave PAW DFT in the DFT code gave the probabilities with which the face reflects each Bloch state at the Fermi level of a half-infinite crystal into each other one. Boltzmann's equation then gave what that costs a current along the face, with the crystal's own band velocities and one mean free path for all states. Nothing is fitted. Structures were relaxed in r²SCAN (with rVV10 under a sheet), in cells about 1 nm wide, but for steps and ordered layers. A learned potential first relaxed any defects and roughness, and annealed or melted any cover that was laid at random, which may have ordered. All methods share those structures. Faces and their endings were chosen by their geometry, and not by their energies. drift_lost is 0 for a face that keeps every electron's velocity along it, and 1 for a diffuse one, and it passes 1 where electrons are turned back. One minus it is the specularity that gives a thick film the same resistivity under Fuchs' boundary condition on this crystal's own Fermi surface. That isn't the one that the free-electron formula would fit, nor the share that keeps its wavevector. The added resistivity times the thickness is for one such face on a film that is much thicker than the mean free path, and doesn't depend on that path. Both are means over the current's directions in the face, unless one is named. A point defect's cross-section is the rise in drift_lost over the flat bare face's, times the area for each defect. The atoms are frozen. Left out are roughness on scales beyond the cell, any conduction by surface states or by a covering layer itself, collisions while an electron lingers at the face, and a thin film's own quantised bands. This method missed its lab check. The main method differed from 14 measured rises in resistivity of thin single-crystal films, of 6 elemental metals, by a factor of 1.8 on average (all too low), with a guessed roughness or cover and the other face diffuse. In the one magnet it was over fourfold too low. It differed from 12 measured effects of covering or roughening a face by a factor of 2.0 on average, and on differences between one metal's covers did hardly better than predicting none. Nearly all of those measurements are from one laboratory. No compound has a firm check. Earlier calculations of scattering at faces missed too. For adsorbates in eight small cells, a cutoff of 570 eV, a thicker slab and a denser self-consistent mesh each moved drift_lost by at most 1.5%, four times the summed k-points by at most 3% (but one bare face's by 7%), and a deeper and finer relaxation by at most 6%. Cells 1.5 times as wide moved it by at most 3% for four rough faces and by +13% for an oxidised one, and raised four lone adsorbates' cross-sections by 0 to 23%. A smearing of 0.2 eV can itself change a face's reflections. Quantum wave packets, in tight-binding models fitted to DFT, were run on wide unrelaxed films 4 to 10 nm thick, with a lifetime of 15 fs. Their rise over the bulk's resistivity was the following multiple of this model's for the same finite film: 1.07 to 1.4 for rough Cu(111) and Cu(100), 1.4 to 1.6 for rough Rh(111), 1.6 to 2.4 for rough Mo(100), 0.8 to 0.9 for flat Cu(111), 1.2 to 1.3 for flat Rh(111), and 1.6 to 1.9 for flat Mo(100). On flat Cu(100) they gave a rise of 2 to 4%, where this model gives under 0.5%."], "members": [{"member": "Rh(111)", "note": "Its two samples' drift_lost differs by 0.06.", "r²SCAN": 0.859, "PBEsol": 0.864, "LAK": 0.872}, {"member": "Rh(100)", "note": "Its two samples' drift_lost differs by 0.07.", "r²SCAN": 0.858, "PBEsol": 0.845, "LAK": 0.871}], "agreement": {"margin": 0.02, "all methods": {"on_each_member's_sign": {"agree": 2, "disagree": 0}, "on_each_pair's_order": {"agree": 0, "disagree": 0, "too_close_to_tell": 1}}, "PBEsol against r²SCAN": {"on_each_member's_sign": {"agree": 2, "disagree": 0}, "on_each_pair's_order": {"agree": 0, "disagree": 0, "too_close_to_tell": 1}, "mean_difference": -0.004, "mean_absolute_difference_as_percent_of_the_mean_size": 1.0, "mean_absolute_difference_in_changes_between_members_as_percent_of_their_mean_size": null}, "LAK against r²SCAN": {"on_each_member's_sign": {"agree": 2, "disagree": 0}, "on_each_pair's_order": {"agree": 0, "disagree": 0, "too_close_to_tell": 1}, "mean_difference": 0.013, "mean_absolute_difference_as_percent_of_the_mean_size": 1.5, "mean_absolute_difference_in_changes_between_members_as_percent_of_their_mean_size": null}}}, {"quantity": "one face's added resistivity times the film's thickness, in µΩ cm nm", "methods_and_checks": ["Plane-wave PAW DFT in the DFT code gave the probabilities with which the face reflects each Bloch state at the Fermi level of a half-infinite crystal into each other one. Boltzmann's equation then gave what that costs a current along the face, with the crystal's own band velocities and one mean free path for all states. Nothing is fitted. Structures were relaxed in r²SCAN (with rVV10 under a sheet), in cells about 1 nm wide, but for steps and ordered layers. A learned potential first relaxed any defects and roughness, and annealed or melted any cover that was laid at random, which may have ordered. All methods share those structures. Faces and their endings were chosen by their geometry, and not by their energies. drift_lost is 0 for a face that keeps every electron's velocity along it, and 1 for a diffuse one, and it passes 1 where electrons are turned back. One minus it is the specularity that gives a thick film the same resistivity under Fuchs' boundary condition on this crystal's own Fermi surface. That isn't the one that the free-electron formula would fit, nor the share that keeps its wavevector. The added resistivity times the thickness is for one such face on a film that is much thicker than the mean free path, and doesn't depend on that path. Both are means over the current's directions in the face, unless one is named. A point defect's cross-section is the rise in drift_lost over the flat bare face's, times the area for each defect. The atoms are frozen. Left out are roughness on scales beyond the cell, any conduction by surface states or by a covering layer itself, collisions while an electron lingers at the face, and a thin film's own quantised bands. This method missed its lab check. The main method differed from 14 measured rises in resistivity of thin single-crystal films, of 6 elemental metals, by a factor of 1.8 on average (all too low), with a guessed roughness or cover and the other face diffuse. In the one magnet it was over fourfold too low. It differed from 12 measured effects of covering or roughening a face by a factor of 2.0 on average, and on differences between one metal's covers did hardly better than predicting none. Nearly all of those measurements are from one laboratory. No compound has a firm check. Earlier calculations of scattering at faces missed too. For adsorbates in eight small cells, a cutoff of 570 eV, a thicker slab and a denser self-consistent mesh each moved drift_lost by at most 1.5%, four times the summed k-points by at most 3% (but one bare face's by 7%), and a deeper and finer relaxation by at most 6%. Cells 1.5 times as wide moved it by at most 3% for four rough faces and by +13% for an oxidised one, and raised four lone adsorbates' cross-sections by 0 to 23%. A smearing of 0.2 eV can itself change a face's reflections. Quantum wave packets, in tight-binding models fitted to DFT, were run on wide unrelaxed films 4 to 10 nm thick, with a lifetime of 15 fs. Their rise over the bulk's resistivity was the following multiple of this model's for the same finite film: 1.07 to 1.4 for rough Cu(111) and Cu(100), 1.4 to 1.6 for rough Rh(111), 1.6 to 2.4 for rough Mo(100), 0.8 to 0.9 for flat Cu(111), 1.2 to 1.3 for flat Rh(111), and 1.6 to 1.9 for flat Mo(100). On flat Cu(100) they gave a rise of 2 to 4%, where this model gives under 0.5%."], "members": [{"member": "Rh(111)", "note": "Its two samples' drift_lost differs by 0.06.", "r²SCAN": 4.45, "PBEsol": 4.51, "LAK": 4.51}, {"member": "Rh(100)", "note": "Its two samples' drift_lost differs by 0.07.", "r²SCAN": 5.71, "PBEsol": 5.67, "LAK": 5.75}], "agreement": {"margin": 0.3, "all methods": {"on_each_member's_sign": {"agree": 2, "disagree": 0}, "on_each_pair's_order": {"agree": 1, "disagree": 0}}, "PBEsol against r²SCAN": {"on_each_member's_sign": {"agree": 2, "disagree": 0}, "on_each_pair's_order": {"agree": 1, "disagree": 0}, "mean_difference": 0.01, "mean_absolute_difference_as_percent_of_the_mean_size": 1.0, "mean_absolute_difference_in_changes_between_members_as_percent_of_their_mean_size": 7.9}, "LAK against r²SCAN": {"on_each_member's_sign": {"agree": 2, "disagree": 0}, "on_each_pair's_order": {"agree": 1, "disagree": 0}, "mean_difference": 0.05, "mean_absolute_difference_as_percent_of_the_mean_size": 1.0, "mean_absolute_difference_in_changes_between_members_as_percent_of_their_mean_size": 1.6}}}]}